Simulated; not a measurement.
{"material": "amorphous Si₀.₆Al₀.₄O₀.₄N₀.₉₃ on 4H-SiC", "family": "amorphous insulators on GaN and silicon carbide", "design": {"channel": "4H-SiC", "host": "Si", "guest": "Al", "share": 0.4, "nitrogen": 0.7}, "what": "band alignment of amorphous Si₀.₆Al₀.₄O₀.₄N₀.₉₃ on 4H-SiC(0001)", "method": "The line-up is the mean of 10 stacks in r²SCAN, and the insulator's edges are the median of 5 vibrating cells in dielectric-dependent PBE0. All were quenched with the learned potential PET-MAD. The channel's edges are HSE06's, with spin–orbit coupling. The code is our DFT code, but for the channel's lattice and spin–orbit shift and the permittivity, which are VASP's. The interfaces are abrupt, with no interlayer. A stack has a gap if r²SCAN gives it over 0.3 eV at its one k-point. The others are averaged in, and the barriers are unsound if they are the majority. The optical permittivity is from r²SCAN in VASP.", "check_against_measurements": {"summary": "Barriers for holes were compared with 18 photoemission values from three groups, mostly of simple oxides on GaN. A change of insulator within one group's values was 0.63 eV off, against 1.03 eV for predicting no change, but among the metal oxides alone it was hardly better than predicting no change. Barriers for electrons failed the same check (1.6 eV off, no better than no change), and oxynitrides, the interface's own dipole and the other properties are unchecked.", "properties": {"barrier for holes": {"bar": "missed, with an error in a change of 0.63 eV, where 0.5 was allowed and predicting no change gives 1.03", "least_change_taken_as_resolved": "0.65 eV"}}, "failed": {"barrier for electrons": "an error in a change of 1.63 eV, against a bar of 0.50 and 1.60 for predicting no change"}}, "known_limit": "Against 12 measured cases on GaN and SiC, ten of this method's conduction edges were within about 0.8 eV, as often high as low. MgO's was about 3 eV too low, and that of an oxide of Al and Ti 1.5 eV too high. So a change in the barrier for electrons between insulators was no better than predicting none.", "caveats": ["By our own rule, a cell is partly crystallised if its cations' strongest Bragg peak is over half a perfect crystal's. Glassy ones have 0.15 to 0.4 of it, and some lie between.", "The hybrid's gaps of these glasses can miss those of real films by about 2 eV either way. Silica's is 9.9 eV against a measured 8.9 (Afanas'ev and Stesmans, 2000), and MgO's barriers on GaN are 2.3 eV for holes and 0.1 for electrons, against a measured 1.2 and 2.8 (Supardan and colleagues, 2019)."], "percent_of_stacks_with_a_gap": 90.0, "channel_gap_ev": 3.137, "values": {"electron_barrier_ev": 1.397, "hole_barrier_ev": 0.526, "insulator_gap_ev": 5.06, "density_g_cm3": 2.749, "optical_permittivity": 3.464}, "standard_errors_of_sampling": {"electron_barrier_ev": 0.262, "hole_barrier_ev": 0.214, "insulator_gap_ev": 0.237, "density_g_cm3": 0.026, "optical_permittivity": 0.024}, "partly_crystallised_but_counted_with_the_rest": {"stacks": "0 of 10", "cells_of_the_glass": "0 of 5"}, "definitions": "The barrier for holes is the channel's valence edge less the insulator's, and that for electrons is the insulator's conduction edge less the channel's. By our own rule, the glass's valence edge passes over one filled level for every 20 anions, which in oxides usually puts it 0.2 to 0.7 eV under the highest, and with nitrogen can put it further. Its conduction edge passes over up to as many empty levels that are spread over fewer than ten atoms.", "run_times": ["r²SCAN and HSE06 on the channel's crystal in our DFT code (8 atoms): 8 s on 16 vCPUs (Intel Xeon).", "melt, quench and vibrations of the glass with PET-MAD, 6 runs (133 atoms): 3,503 to 4,142 s each on 4 vCPUs (AMD EPYC).", "r²SCAN relaxation of the glass in our DFT code, 5 runs (133 atoms): 135 to 203 s each on 16 vCPUs (Intel Xeon).", "levels of the glass in our DFT code, once with HSE06 and twice with dielectric-dependent PBE0, 5 runs (133 atoms): 244 to 558 s each on 16 vCPUs (Intel Xeon).", "r²SCAN relaxation of the glass in our DFT code, with no result: 449 s on 16 vCPUs (Intel Xeon).", "melt and quench of the insulator on the channel with PET-MAD, 10 runs (305 atoms): 1,590 to 4,075 s each on 16 vCPUs (AMD EPYC).", "r²SCAN relaxation of the stack in our DFT code, 10 runs (401 atoms): 188 to 336 s each on 16 vCPUs (Intel Xeon)."]}